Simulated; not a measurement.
{"formula": "Mo2O4(P2O7)", "space_group": "Pnma", "property": "point defect", "of": {"defect": "Ta on Mo's site", "site": ["Mo", "4c", 0.2498, 0.25, 0.4778]}, "method": {"name": "DD-RSH-CAM supercell at one k-point, with the atoms held where r²SCAN left them after a search in PBEsol, and corrected for its size", "program": "VASP 6.6.1, with our DFT code for the band gap and the permittivities, and pydefect 0.10.1 for the correction", "known_error": "Four deep acceptors' levels were 0.4 to 1.2 eV deeper than measured."}, "notes": ["VASP then ran DD-RSH-CAM on five of the defect's structures and on the perfect cell, with the atoms held. Those are the states that were stable in r²SCAN or might become so, with any other spin that lay lowest in PBEsol but that neither of the two could hold, and the hybrid hasn't tested any other charge. The valence-band top is the perfect cell's highest level, moved by r²SCAN's step from its k-point to the true top, and the gap of 6.2 eV is DD-RSH-CAM's by our DFT code. DD-RSH-CAM's share of exact exchange falls from 100% at short range to 31% at long range, which is the inverse of the crystal's electronic permittivity, and is half way between at 0.4 Å. Where a band edge is made of d levels whose shell isn't full, DD-RSH-CAM's gap can be far too wide: by 1 to 3 eV in the monoxides from MnO to NiO (Liu et al., 2020, J. Phys.: Condens. Matter 32, 015502). In our tests it is 0.7 eV too wide in TiO₂, whose shell is empty, and in LiCoO₂, whose cobalt has no moment, it is 6.5 eV where HSE06 gives 4.2.", "Where Ta has a partly filled d or f shell, its levels are less sure, since its structures and spins come from semilocal functionals, and a hybrid too can misplace such a shell.", "Only the nearest neighbours are listed, so longer bonds may be left out.", "The remaining notes are on the crystal's structure and ground state.", "A real form can lie above another if it is made at high pressure or temperature. DFT can also misrank two forms, as r²SCAN puts rutile above anatase, and hcp Co above bcc.", "In a wide-gap oxide of Ti, V, Nb, Ta, Mo or W, the gap in r²SCAN is typically 0 to 15% below the measured edge of absorption, by our tests."], "caution": "Some of these results are doubtful; see the notes after them.", "structure": {"cell": {"a": 12.681, "b": 6.315, "c": 10.621}, "sites": [["Mo", "4c", -0.0005, 0.25, 0.2231], ["Mo", "4c", 0.2498, 0.25, 0.4778], ["P", "4c", 0.0306, 0.25, 0.6883], ["P", "4c", 0.3436, 0.25, 0.9861], ["O", "4c", 0.046, 0.25, 0.0758], ["O", "4c", 0.107, 0.25, 0.5806], ["O", "4c", 0.112, 0.25, 0.3145], ["O", "4c", 0.3299, 0.25, 0.6019], ["O", "4c", 0.3363, 0.25, 0.3516], ["O", "4c", 0.4101, 0.25, 0.1006], ["O", "4c", 0.414, 0.25, 0.8633], ["O", "8d", 0.037, 0.0547, 0.7719], ["O", "8d", 0.2265, 0.5558, 0.4703]], "relaxed_in": "r²SCAN", "starting_structure": "a measured one from the Crystallography Open Database"}, "values": {"host_band_gap_eV": 6.23, "stable_charges": null, "transition_levels": [{"charges": "+2/0", "above_valence_band_eV": null, "below_conduction_band_eV": null}, {"charges": "0/-1", "above_valence_band_eV": 3.62, "below_conduction_band_eV": 2.61}]}, "ground_state": {"method": "r²SCAN", "program": "our DFT code", "energy_above_hull_meV_per_atom": 17, "magnetic_order": "none"}, "notes_on_the_results": {"notes": ["Charges from +3 to −1 were calculated, in a supercell of 120 atoms whose images lie 12.4 Å apart. There, at one mean-value k-point, away from Γ, VASP relaxed 19 defect structures with PBEsol, and then, with r²SCAN, the best at each charge that the defect held. A relaxation stops, often at its first step in the second functional, once it is predicted to gain under 4 meV more in the first or 8 meV in the second, and that gain is counted. One that runs out of steps may have up to 50 meV left. The size correction (after Kumagai and Oba) uses a static permittivity of 5.9 to 10.5 by axis. Of two sites it is on the one that is lowest at a charge of −1, by 0.28 eV in PBEsol. Its other charges were started only there, and on another site its levels may differ.", "At a charge of +1 it was run only without spin, between two states that have spin. So a lower state there may have been missed, and the level that skips it isn't settled.", "As the Fermi level rises through the gap, the defect's charge seems to go from +2 to 0, then −1. (+2/0) isn't settled, and came out 3.11 eV above the valence-band top and 3.12 eV below the conduction-band bottom. It takes more than one electron at once (negative U), and there the charge +1 lies 0.24 eV higher. (0/−1) lies 3.62 eV above the valence-band top and 2.61 eV below the conduction-band bottom.", "Counting from the valence-band top, the study from r²SCAN's energies, in HSE06's gap of 4.2 eV, has (+2/0) at 1.76 eV; (0/−1) at 1.85 eV. That puts (+2/0) 2.46 eV and (0/−1) 2.37 eV below HSE06's conduction-band bottom.", "At a charge of −1, it has 4 O at 1.73 to 2.01 Å, where Mo had 4 O at 1.66 to 1.96 Å. At a charge of 0, with one unpaired electron and 66% of the atoms' spin on one O, it has 5 O at 1.82 to 2.10 Å, where Mo had 5 O at 1.66 to 2.11 Å. At a charge of +2, with one unpaired electron and 95% of the atoms' spin on two O, it has 6 O at 1.82 to 2.21 Å, where Mo had 5 O at 1.66 to 2.11 Å, and lies 0.7 Å off the site, and 2 O atoms have moved 0.9 to 1.0 Å off their sites, and two O have formed a bond of 1.35 Å.", "At a charge of +2, DD-RSH-CAM leaves a force of 2.9 eV/Å, net of any in the perfect cell, on an atom, so that state might gain up to some tenths of an eV by relaxing.", "The remaining notes are on the crystal's structure and ground state.", "The crystal lies 17 meV per atom above another structure of this formula, one built by analogy with a form of W₂P₂O₁₁, in space group Pnma too but with its atoms arranged differently."]}, "run_times": {"this_property": ["Our DFT code, r²SCAN DFPT permittivity and Born charges with their ground state (60 atoms, 12 k-points, further k-points of its own for the field's response): 41 s on 16 vCPUs (AMD EPYC).", "Our DFT code, RPA@r²SCAN dielectric matrix at one q-point with its ground state (60 atoms, 2 k-points, 3,548 empty bands, 100 eV screening cutoff): 8.5 min on 16 vCPUs (AMD EPYC).", "Our DFT code, DD-RSH-CAM single point (60 atoms, 12 k-points): 5.5 min on 32 vCPUs (AMD EPYC).", "Our DFT code, DD-RSH-CAM's screened stand-in single point with band energies (60 atoms, 12 k-points, bands at 2 k-points): 6.7 min on 32 vCPUs (AMD EPYC).", "Our DFT code, r²SCAN single point (60 atoms, 12 k-points): 30 s on 4 vCPUs (AMD EPYC).", "Our DFT code, HSE06 single point with band energies (60 atoms, 12 k-points, bands at 2 k-points): 5.6 min on 32 vCPUs (AMD EPYC).", "Our DFT code, r²SCAN single point with band energies (60 atoms, 45 k-points, bands at 4 k-points): 19 s on 16 vCPUs (AMD EPYC).", "Our DFT code, r²SCAN DFPT Γ-point phonons, permittivity and Born charges with their ground state (60 atoms, 12 k-points, further k-points of its own for the field's response): 3.7 min on 16 vCPUs (AMD EPYC).", "pydefect, finite-size charge corrections, 24 runs: 2 to 4 s each on 4 vCPUs (AMD EPYC), summing to 66 s.", "Its runs, timed or not, include those on the perfect crystal, and the semilocal search for the defect's structures."]}}